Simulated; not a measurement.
{"film": "amorphous In–Ga–Zn oxide (In:Ga:Zn = 2:1:3)", "defect": "one added H", "method": "Plane-wave PAW DFT in VASP 6.6.1, with the potentials In_d, Ga_d_GW, Zn, O and H, at 450 eV, in a periodic amorphous cell of about 72 metal atoms, made self-consistent at the one k-point (¼, ¼, ¼). Each run begins with a rough one in PBEsol, which in a charged cell gives a BRMIX warning, as it starts from neutral atoms. Every run is a single point at a structure that r²SCAN relaxed in our DFT code, in a cell that a learned potential had quenched. A defect's structure is a minimum from a search about one site. It needn't be the lowest there, nor its charge the stable one. The cell has one defect for about 100 O, and a uniform background cancels any charge. Its O are matched to the perfect film's by the least movement, which also names any vacant site, and a distance from the defect is from the nearest of that site and its H. r²SCAN and LAK are meta-GGAs, and HSE06 is a screened hybrid. A quadrupole coupling, as NMR sees it, is C_Q = eQV_zz/h, where V_zz is the largest principal value in size of the electric field gradient at the nucleus, with the atoms at rest and no spin. η is that tensor's asymmetry, from 0 to 1, and near 1 the sign of C_Q means little. Q is 2.85783 for ²H, −25.58 for ¹⁷O, 772 for ¹¹⁵In, 107 for ⁷¹Ga and 122 for ⁶⁷Zn, in mb (Pyykkö, Mol. Phys. 116, 1328, 2018), the last good to 8%. The cores are frozen, so their polarisation is left out. The atoms described are any H, any hydroxyl's O, the nearest metal to any H on metal and, where electrons are trapped, the nearby metal or pair of metals whose spheres gain most s electrons in r²SCAN. Beside an H, those must also match the metals that hold the electrons in our DFT code. If that leaves no O or no metal, the most changed one is added, which is that within 4 Å whose 1s level the defect moves most, up or down. In, Ga and Zn count as bonded to O within 2.65, 2.35 and 2.5 Å, and to H within 2.45, 2.2 and 2.25, and H to O within 1.3.", "film's_making": "The film is modelled by 7 cubic, periodic and stoichiometric cells of 162 atoms, with no surface and no hydrogen of their own. A learned potential cooled each from a melt, at 10 K/ps from 1,900 to 700 K, at no pressure. 3 more of this film's cells were dropped for beginning to crystallise. r²SCAN relaxed the cells to zero pressure, though a cube keeps a shear stress of about 1 GPa, and aged them: it put a vacancy (neutral, and +2) or a proton at each O, or a hydride beside each metal atom, relaxed, undid that and relaxed again, and kept any form that was over 0.04 eV lower with no O–O or metal–metal bond. A wider search can still find lower ones. A sputtered or ALD film isn't made so, and its structure may differ.", "known_errors": "Against PySCF's r²SCAN with all electrons in 11 small molecules, the gradients at In, Ga and Zn were on average 10 to 12% too small with the usual potentials, and 2 to 4% with semicore ones, which free the next s and p shells. With either they were about 4% too small at O, and 3% too large at H. In four cells of amorphous InGaZnO₄, semicore potentials raised In's by 10%, Ga's by 9% and Zn's by 4%. No value here is corrected for that. In five defects' cells with the usual potentials, a cutoff of 600 eV or four k-points moved an element's in r²SCAN by under 1% on average. No larger cell was tried, and no second code has repeated a film.", "lab_check": "Against seven measured couplings of Zn, Ga and O in crystalline oxides and hydroxides, r²SCAN's median miss was 20%, which misses our bar of 15%, LAK's 20% and HSE06's 18%. r²SCAN's were 20 to 26% too small at three Ga, 43% at the one Zn, and up to 17% too large at three O. With semicore potentials, which we tried afterwards, its median miss was 18%. We found none at In or H, or in a film.", "series": "Quadrupole couplings: added H atoms in amorphous In–Ga–Zn oxide (In:Ga:Zn = 2:1:3)", "cell": {"name": "cell 3, site 135", "atoms_with_no_defect": "In24 Ga12 Zn36 O90", "side_Å": 12.69, "film's_density_g/cm³": 6.06}, "charge": "+1", "hydrogen_is": "a hydroxyl", "atoms_within_4_Å_of_the_defect_or_described_below,_by_their_numbers_in_this_cell,_xyz_in_Å": "H 162: 0.00 0.00 0.00; O 109: -0.14 0.82 0.52; O 102: 0.00 -1.85 -0.46; Zn 46: 1.93 -1.38 -0.28; Zn 47: 1.87 1.28 0.90; In 18: -1.45 1.82 -0.99; O 146: -1.33 -0.12 -2.23; In 2: -0.44 -0.17 2.57; In 6: -2.21 -1.40 -0.52; O 117: 2.54 0.44 -0.72; O 135: -2.29 -0.77 1.62; O 97: 0.42 2.27 -1.86; Zn 64: 0.33 -0.66 -2.99; O 75: 1.57 0.47 2.71; O 87: -3.18 0.68 -0.46; O 88: 0.26 -2.19 2.49; Zn 71: -0.37 -3.42 1.09; O 136: 2.97 -1.49 1.51; In 20: -3.20 1.30 1.52; O 101: -1.73 1.55 3.01; Zn 39: 0.28 -3.33 -1.83; O 91: -2.31 3.12 0.58", "about_this_form": ["A wider search in r²SCAN has since found a lower form at this site and charge."], "nuclei": [{"nucleus": "²H of atom 162", "is": "a hydroxyl's H", "neighbours_(and_how_many_O_each_metal_has)": "nearest O at 0.984 and 1.91 Å; its O has Zn at 2.10 Å (4 O), In at 2.24 Å (6 O), In at 2.30 Å (6 O)", "C_Q_MHz": {"r²SCAN": 0.239, "LAK": 0.238, "HSE06": 0.241}, "η": {"r²SCAN": 0.07, "LAK": 0.08, "HSE06": 0.07}}, {"nucleus": "¹⁷O of atom 109", "is": "a hydroxyl's O", "neighbours_(and_how_many_O_each_metal_has)": "Zn at 2.10 Å (4 O), In at 2.24 Å (6 O), In at 2.30 Å (6 O); H at 0.984 Å", "from_the_defect_Å": 0.98, "in_the_perfect_film": "Zn at 1.95 Å (4 O), In at 2.12 Å (6 O), In at 2.22 Å (6 O), Zn at 2.26 Å (6 O)", "moved_from_there_Å": 0.57, "in_the_perfect_film_in_r²SCAN": {"C_Q_MHz": -2.6, "η": 0.88}, "C_Q_MHz": {"r²SCAN": -5.46, "LAK": -5.86, "HSE06": -5.42}, "η": {"r²SCAN": 0.56, "LAK": 0.49, "HSE06": 0.59}}, {"nucleus": "⁶⁷Zn of atom 47", "is": "the most changed metal within 4 Å", "neighbours": "O at 1.94, 1.96, 2.01 and 2.10 Å; nearest metal Zn at 2.90 Å", "from_the_defect_Å": 2.44, "in_the_perfect_film": "O at 1.95, 1.97, 1.99 and 2.07 Å; nearest metal Zn at 2.89 Å", "moved_from_there_Å": 0.15, "in_the_perfect_film_in_r²SCAN": {"C_Q_MHz": 24.4, "η": 0.06}, "C_Q_MHz": {"r²SCAN": 30.0, "LAK": 30.7, "HSE06": 30.4}, "η": {"r²SCAN": 0.56, "LAK": 0.56, "HSE06": 0.59}}], "other_atoms_within_4_Å": {"columns": "the atom (and its neighbours), its distance from the defect in Å, C_Q in MHz in the perfect film in r²SCAN, the same here in r²SCAN, LAK and HSE06, and η here in r²SCAN", "rows": ["O 102 (InZn3) 1.91 -3.52 -3.58 -3.47 -3.72 0.57", "Zn 46 (4 O) 2.39 18.5 17.5 17.9 17.9 0.47", "In 18 (6 O) 2.53 221 -160 -160 -168 0.97", "O 146 (In2Zn2) 2.60 -2.24 -2.07 -1.95 -2.18 0.60", "In 2 (6 O) 2.61 153 -135 -134 -142 0.93", "In 6 (6 O) 2.66 -141 -149 -148 -158 0.88", "O 117 (In2Zn2) 2.67 2.50 2.26 2.16 2.29 0.19", "O 135 (In4) 2.91 0.94 -0.83 -0.80 -0.85 0.73", "O 97 (In2Zn2) 2.96 3.77 4.00 3.82 4.14 0.44", "Zn 64 (3 O) 3.08 49.2 48.1 49.1 48.9 0.48", "O 75 (In3Zn) 3.16 2.65 2.52 2.38 2.66 0.50", "O 87 (In3Zn) 3.28 1.54 1.12 1.08 1.11 0.74", "O 88 (In2GaZn) 3.33 2.84 3.13 3.00 3.21 0.52", "Zn 71 (5 O) 3.61 10.0 -9.5 -9.8 -9.9 0.69", "O 136 (InGaZn2) 3.65 1.88 1.82 1.77 1.84 0.92", "In 20 (5 O) 3.77 -216 -219 -217 -230 0.90", "O 101 (In2Zn2) 3.80 2.21 2.10 1.97 2.11 0.39", "Zn 39 (3 O) 3.81 46.0 45.4 45.9 46.4 0.88", "O 91 (In2GaZn) 3.93 -2.61 -2.33 -2.18 -2.49 0.57"]}, "run_times": ["r²SCAN ground state, with core levels and field gradients, in VASP, 2 runs (162 to 163 atoms): 492 to 637 s each on 16 vCPUs (Intel Xeon).", "LAK ground state, with core levels and field gradients, in VASP (163 atoms): 662 s on 16 vCPUs (AMD EPYC).", "HSE06 ground state, with core levels and field gradients, in VASP (163 atoms): 3,823 s on 16 vCPUs (Intel Xeon)."]}